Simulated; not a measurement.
{"formula": "BaGaNbO5", "space_group": "C2/c", "property": "lattice thermal conductivity", "of": {"temperature_K": 300}, "method": {"name": "harmonic phonons by finite displacements in r²SCAN", "program": "Our DFT code for the forces and phonopy 4.13 for the interpolation, with our own scripts for the force constants and sums", "known_error": "In our tests of r²SCAN, 11 of 136 crystals with a measured structure had an imaginary mode, and in 7 crystals whose lowest mode was at 20i to 73i cm⁻¹, VASP's lay within 9 cm⁻¹ of it."}, "notes": ["Wavevectors q are in the reciprocal axes of the conventional cell. After ≡ comes the shortest equivalent one.", "The remaining notes are on the crystal's structure and ground state.", "In a wide-gap oxide of Ti, V, Nb, Ta, Mo or W, the gap in r²SCAN is typically 0 to 15% below the measured edge of absorption, by our tests."], "caution": "Some of these results are doubtful; see the notes after them.", "structure": {"cell": {"a": 7.077, "b": 9.462, "c": 7.559, "beta": 113.8}, "sites": [["Ba", "4e", 0, 0.3314, 0.25], ["Ga", "4e", 0, 0.6895, 0.25], ["Nb", "4a", 0, 0, 0], ["O", "4e", 0, 0.0541, 0.25], ["O", "8f", 0.089, 0.1971, 0.5991], ["O", "8f", 0.2073, 0.4323, 0.9064]], "relaxed_in": "r²SCAN", "starting_structure": "a calculated one from the Alexandria database"}, "values": {"conductivity_W_per_m_K": null}, "ground_state": {"method": "r²SCAN", "program": "our DFT code", "energy_above_hull_meV_per_atom": 33, "magnetic_order": "none"}, "notes_on_the_results": {"notes": ["No conductivity was calculated, since the Boltzmann equation needs every phonon to be real.", "There are imaginary modes at 2 of the 6 wavevectors that were calculated. The lowest calculated mode is 35i cm⁻¹ at the zone-boundary point q = (1, 0, 0) ≡ (0, 1, 0). It has 66% of its kinetic energy on Nb and 30% on Ba, and moves the atoms mostly along c. Nb moves furthest. So the crystal would distort at 0 K, unless zero-point motion prevents it. Heat can make such a structure stable, which harmonic phonons can't show."]}, "run_times": {"this_property": ["Our DFT code, r²SCAN single point (16 atoms, 96 k-points): 33 s on 4 vCPUs (AMD EPYC).", "Our DFT code, r²SCAN single point, 121 runs: from 6 s (16 atoms, 96 k-points) to 32 s (32 atoms, 48 k-points) on 16 vCPUs, summing to 36 min.", "Our DFT code, r²SCAN DFPT permittivity and Born charges with their ground state (16 atoms, 45 k-points, further k-points of its own for the field's response): 20 s on 16 vCPUs (AMD EPYC).", "phonopy, phonon spectrum and thermal properties from given force constants (16 atoms): 11 s on 4 vCPUs (Intel Xeon).", "phonopy, phonon density of states from given force constants (16 atoms): 4 s on 4 vCPUs (Intel Xeon).", "Together these used 9.7 vCPU-hours."]}}